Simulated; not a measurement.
{"formula": "Fr2DyAgF6", "space_group": "Fm-3m", "property": "band gap", "method": {"name": "HSE06, without phonons or spin–orbit coupling, but for the values that name the coupling", "program": "our DFT code", "known_error": "In our tests on ten ionic halides to which it gave 4 to 6 eV, HSE06 was 1.1 to 2.6 eV narrower than the measured band gap."}, "notes": ["Real 4f levels can lie within the gap, and absorb light below it.", "The remaining notes are on the crystal's structure and ground state.", "Nearly all the compounds of Fr from which the hull is built are copies of like elements' compounds, so a missing competing phase is likelier than usual.", "Dy is calculated as trivalent, with its 4f electrons held in the core, so their moment and levels are left out. Its PAW file is pslibrary's, regenerated with an added f projector that was set by agreement with VASP.", "The ground state's values with spin–orbit coupling are our DFT code's without it, plus the changes that VASP finds in r²SCAN, since our DFT code can't add it with our PAW files that hold 4f electrons in the core."], "structure": {"cell": {"a": 9.291}, "sites": [["Fr", "8c", 0.25, 0.25, 0.25], ["Ag", "4a", 0, 0, 0], ["Dy", "4b", 0.5, 0.5, 0.5], ["F", "24e", 0.2662, 0, 0]], "relaxed_in": "r²SCAN", "starting_structure": "a guess, made by putting other elements into another crystal's structure, with its cell estimated from like compounds, by learned potentials and a fit to DFT's volumes"}, "values": {"band_gap_eV": 5.1, "gap_type": "indirect", "valence_top_at": "L", "conduction_bottom_at": "Γ", "least_direct_gap_eV": 5.38, "least_direct_gap_at": "Γ", "band_gap_with_spin_orbit_eV": 5.02, "least_direct_gap_with_spin_orbit_eV": 5.29}, "ground_state": {"method": "r²SCAN", "program": "our DFT code", "energy_above_hull_meV_per_atom": 0, "band_gap_eV": 3.7, "band_gap_with_spin_orbit_eV": 3.62, "magnetic_order_without_4f_moments": "none"}, "notes_on_the_results": {"notes": ["The gap with spin–orbit coupling is HSE06's, less the 0.08 eV that the coupling takes from the gap in VASP's r²SCAN on this structure. That is only an estimate. The least direct gap with it is estimated in the same way. The coupling can't be added in our DFT code, since our PAW files with 4f electrons in the core are only scalar-relativistic."]}, "run_times": {"this_property": ["Our DFT code, HSE06 single point with band energies (10 atoms, 3×3×3 k-mesh, bands at 4 k-points): 2.7 min on 16 vCPUs (Intel Xeon)."]}}